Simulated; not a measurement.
{"title": "CF₃I breaking its C–I bond, on bare monoclinic ZrO₂(001)", "sort": "an etchant's dissociation", "process": "chemical etching, by neutral molecules or atoms in a vacuum, with no ions, light or solvent", "equation": "the surface + CF₃I(g) → CF₃ (on 1 O and 1 Zr) + I (on 2 Zr), with the surface's Zr87–O92 formed, and Zr85–O92 parted", "notation": "A star marks an atom that is bound to the rest of the solid, a dot a dangling bond, and (g) one molecule or atom in the gas.", "surface": "bare monoclinic ZrO₂(001).", "molecules": ["CF₃I, trifluoroiodomethane"], "series": [{"series": "A molecule breaks one of its bonds on a bare surface (the surface: bare monoclinic ZrO₂(001))", "what_changes": "the etchant", "here": "CF₃I"}, {"series": "A molecule breaks one of its bonds on a bare surface (the etchant: CF₃I)", "what_changes": "the surface and its site", "here": "bare monoclinic ZrO₂(001)"}], "method": {"slab": "The slab was cut from the bulk crystal, with 4 trilayers, of which the lowest is held. Its back is bare and relaxed. For this record DFT relaxed all but the 24 held atoms of the slab's 96 (Zr₃₂O₆₄), in a periodic cell of 10.26 by 10.46 Å at 90° (1.07 nm²) that is 27.5 Å high.", "dft": "Plane-wave PAW DFT, with a cutoff of 570 eV (around which the plane waves fade out), the Γ point alone, Gaussian smearing of 0.01 eV and a dipole correction. Each gas is one molecule in a box, at the same cutoff. Structures were converged on r²SCAN+rVV10's own forces, to 0.03 eV/Å unless a doubt says otherwise, by our optimiser, in which a learned potential only chooses the next point. Each energy is then a single point with a search for lower electronic states, magnetic ones included. The values in HSE06-D3(BJ), rev-vdW-DF2, RPBE and ωB97M-V are such single points on r²SCAN+rVV10's structures, and not those methods' own minima or saddles. RPBE has no dispersion term, so can put a state that dispersion binds, as it does a large adsorbed molecule, far too high.", "search": "Paths were searched with the potential PET-MAD (PET-MAD-S 1.6, learned from r²SCAN without spin), with D3(BJ) added. From 8 choices of reacting atoms it relaxed 96 poses with the bonds half made, tried to climb from 3 of them to saddles, and drove the bonds from 10 other starts, and found 11 paths, repeats included. 7 of the lowest paths were then tried in DFT. Each saddle has a negative curvature in DFT, and was followed down on both sides. A lower path, or another reaction altogether, may exist. Any barrier between the gas and the path's start wasn't searched for in DFT. Beside those counts, a second search from 20 new starts, with another learned potential, offered DFT two further paths. The lowest product was sought from poses of the whole gas, and then by 651 relaxations in another learned potential, with the fragments set down at random sites or as in like cases' products. DFT relaxed 2 of the forms that those searches gave, and 1 more, built by rule from this or like cases' products. The times that are listed leave out those searches' runs on the potentials. ", "zero_point_terms": "They are harmonic, from the vibrations of 13 atoms at and around the reacting bonds, with all the others held.", "warnings": "The optimiser's points go through the program's interface for dynamics, which can warn of a trajectory's energy whenever the search jumps to an unrelated structure. A real change of electronic state at a given structure shows against its single point, and is then listed as a doubt."}, "known_errors": ["This sort of step hasn't been checked against measurements. Where 17 saddles from the same search were set against experiments, mostly for small molecules on silicon and metals, r²SCAN+rVV10's energy from the gas was off by 0.38 eV on average (70% of their mean size), and too low in 16.", "In a random 44 steps with a whole barrier, a harder search from another seed moved that by a mean 0.04 eV (3%), and lowered no highest saddle by over 0.05 eV, but in two it found only a barrier 0.3 or 0.5 eV (5 or 48%) higher. Of eight with a partial or stray path, it lowered one by 1.05 eV (75% of those barriers' mean). Of 11 with no barrier, it gave a saddle in one. ", "Energies are electronic ones, extrapolated to no smearing, with no zero-point, thermal or entropy terms and no spin–orbit coupling. They hold for this slab and coverage, and the slab's size wasn't varied for this case.", "The usual search tries only some starts, at nearby pairs of sites, so for a dissociation it can miss a much easier route, such as an attack from another side or by a farther atom."], "reacting_bonds": {"mechanism_searched": "One C–I bond parts. The halves were drawn towards open atoms of the surface, but are free to end anywhere, or to part further.", "site_and_mechanism": "with I drawn to Zr and C to O", "bonds_to_break": ["I101–C97"], "pairs_that_the_search_drew_together": ["Zr85–I101", "O92–C97"]}, "outcome": "One saddle was found on the path. On the way other bonds change, and later change back (in intermediate 2, Zr84–F100 formed). The lowest product found with no other bond of the gas parted and the slab much as it was is another form of CF₃ (on 1 O and 1 Zr) + I (on 2 Zr). DFT also met a lower product, in which the slab has rebuilt, with its atoms moving by up to 2.5 Å, for a reaction energy of -3.69 eV in r²SCAN+rVV10. By intermediate 1, before the gas splits, the slab's own bonds have changed (Zr87–O92 formed, and Zr85–O92 parted). That is one of the two moves that lead to a lower form of the slab, though in r²SCAN+rVV10 it costs 0.1 to 0.2 eV by itself. At the saddle O92–C97 is 2.04 Å and the angle O92–C97–I101 is 164°, so O92 attacks from behind the bond. ", "values": [{"quantity": "barrier", "definition": "The energy of the saddle less that of the adsorbed complex. The path itself starts 0.26 eV above the latter, and no barrier between those two was calculated.", "eV": {"r²SCAN+rVV10": 1.4, "HSE06-D3(BJ)": 1.53, "rev-vdW-DF2": 1.54, "RPBE": 2.07, "ωB97M-V": 1.6}, "agreement": "The slab's 4 methods with dispersion span 0.20 eV, or 14% of r²SCAN+rVV10's value.", "zero_point_term_to_add_eV": {"r²SCAN+rVV10": 0.0}}, {"quantity": "saddle's energy from the gas", "definition": "The energy of the saddle less that of the reactants apart. It's negative where the saddle lies below the gas's level.", "eV": {"r²SCAN+rVV10": 0.66, "HSE06-D3(BJ)": 0.76, "rev-vdW-DF2": 0.99, "RPBE": 2.27, "ωB97M-V": 0.88}, "agreement": "The slab's 4 methods with dispersion agree on the sign, and span 0.33 eV, or 50% of r²SCAN+rVV10's value. RPBE, without dispersion, has the same sign as r²SCAN+rVV10.", "zero_point_term_to_add_eV": {"r²SCAN+rVV10": 0.02}}, {"quantity": "reverse barrier", "definition": "The energy of the saddle less that of the path's end.", "eV": {"r²SCAN+rVV10": 3.64, "HSE06-D3(BJ)": 3.96, "rev-vdW-DF2": 3.39, "RPBE": 3.46, "ωB97M-V": 3.99}, "agreement": "The slab's 4 methods with dispersion span 0.60 eV, or 16% of r²SCAN+rVV10's value.", "zero_point_term_to_add_eV": {"r²SCAN+rVV10": -0.05}}, {"quantity": "largest rise", "definition": "Each method's own largest rise from one state to a later one, between the reactants and the products, among the states that it calculated. In r²SCAN+rVV10 it's from the adsorbed complex to the saddle.", "eV": {"r²SCAN+rVV10": 1.4, "HSE06-D3(BJ)": 1.53, "rev-vdW-DF2": 1.54, "RPBE": 2.27, "ωB97M-V": 1.6}, "agreement": "The slab's 4 methods with dispersion span 0.20 eV, or 14% of r²SCAN+rVV10's value.", "zero_point_term_to_add_eV": {"r²SCAN+rVV10": 0.0}}, {"quantity": "adsorption energy", "definition": "The energy of the adsorbed complex less that of the reactants apart. It's negative where the gas binds, before it reacts. Only places near the reacting sites were searched.", "eV": {"r²SCAN+rVV10": -0.74, "HSE06-D3(BJ)": -0.78, "rev-vdW-DF2": -0.56, "RPBE": 0.2, "ωB97M-V": -0.71}, "agreement": "The slab's 4 methods with dispersion agree on the sign, and span 0.22 eV, or 30% of r²SCAN+rVV10's value. RPBE, without dispersion, has the opposite sign to r²SCAN+rVV10.", "zero_point_term_to_add_eV": {"r²SCAN+rVV10": 0.02}}, {"quantity": "reaction energy", "definition": "The energy of the path's end less that of the reactants apart. It's negative where the step releases energy. The product is the minimum in which this path ends, and may not be the lowest.", "eV": {"r²SCAN+rVV10": -2.98, "HSE06-D3(BJ)": -3.2, "rev-vdW-DF2": -2.4, "RPBE": -1.2, "ωB97M-V": -3.11}, "agreement": "The slab's 4 methods with dispersion agree on the sign, and span 0.80 eV, or 27% of r²SCAN+rVV10's value. RPBE, without dispersion, has the same sign as r²SCAN+rVV10.", "zero_point_term_to_add_eV": {"r²SCAN+rVV10": 0.07}}, {"quantity": "reaction energy to the lowest product found", "definition": "The energy of the same bond's splitting, to the lowest product found, which DFT relaxed from a start that was built by rule from this or a like case's product. No path to that product is given. This case's series take this value. In it C97 is bonded to O93, F98, F99 and F100; I101 is bonded to Zr85 and Zr82. The lowest product also has O68–Zr85 and Zr87–O92 formed, and O69–Zr85 and Zr85–O93 parted, which its energy includes.", "eV": {"r²SCAN+rVV10": -3.4, "HSE06-D3(BJ)": -3.55, "rev-vdW-DF2": -2.84, "RPBE": -1.59, "ωB97M-V": -3.56}, "agreement": "The slab's 4 methods with dispersion agree on the sign, and span 0.72 eV, or 21% of r²SCAN+rVV10's value. RPBE, without dispersion, has the same sign as r²SCAN+rVV10."}], "rate_constants": {"about": "log₁₀ of rates in s⁻¹ over one saddle at one site, by harmonic transition-state theory. Each takes its method's energies, and r²SCAN+rVV10's quantum vibrations of the atoms that the zero-point terms cover, with those under 50 cm⁻¹ raised to that. The spread is that of the methods with dispersion. It isn't the whole error, since tunnelling, other paths, anharmonic motion and the other atoms' entropy are left out. None is given where a barrier is too low for the theory, or from a molecule that the method binds by under 3kT. They haven't been checked against measurements, and aren't rates of growth or etching.", "tables": [{"of": "From the gas over the saddle. It's for a free site and an ideal gas at 1 Torr, and holds while adsorbed molecules mostly desorb again. None is given where they would mostly fill the site.", "rates": [{"celsius": 25, "log10_per_second": {"r²SCAN+rVV10": -11.7, "HSE06-D3(BJ)": null, "rev-vdW-DF2": -17.2, "RPBE": -38.8, "ωB97M-V": -15.4}}, {"celsius": 250, "log10_per_second": {"r²SCAN+rVV10": -6.4, "HSE06-D3(BJ)": -7.3, "rev-vdW-DF2": -9.5, "RPBE": -21.8, "ωB97M-V": -8.5}, "spread_in_decades": 3.1}, {"celsius": 600, "log10_per_second": {"r²SCAN+rVV10": -3.4, "HSE06-D3(BJ)": -3.9, "rev-vdW-DF2": -5.2, "RPBE": -12.6, "ωB97M-V": -4.6}, "spread_in_decades": 1.8}]}, {"of": "From the adsorbed complex over the saddle. The molecule can desorb instead, so this doesn't rank gases by how readily they react.", "rates": [{"celsius": 25, "log10_per_second": {"r²SCAN+rVV10": -11.6, "HSE06-D3(BJ)": -13.9, "rev-vdW-DF2": -14.0, "RPBE": null, "ωB97M-V": -14.9}, "spread_in_decades": 3.3}, {"celsius": 250, "log10_per_second": {"r²SCAN+rVV10": -1.4, "HSE06-D3(BJ)": -2.7, "rev-vdW-DF2": -2.8, "RPBE": null, "ωB97M-V": -3.3}, "spread_in_decades": 1.9}, {"celsius": 600, "log10_per_second": {"r²SCAN+rVV10": 4.0, "HSE06-D3(BJ)": 3.3, "rev-vdW-DF2": 3.2, "RPBE": null, "ωB97M-V": 2.9}, "spread_in_decades": 1.1}]}, {"of": "Backwards from the path's end over the saddle.", "rates": [{"celsius": 25, "log10_per_second": {"r²SCAN+rVV10": -48.1, "HSE06-D3(BJ)": -53.5, "rev-vdW-DF2": -43.8, "RPBE": -45.1, "ωB97M-V": -54.0}, "spread_in_decades": 10.2}, {"celsius": 250, "log10_per_second": {"r²SCAN+rVV10": -21.8, "HSE06-D3(BJ)": -24.9, "rev-vdW-DF2": -19.4, "RPBE": -20.1, "ωB97M-V": -25.2}, "spread_in_decades": 5.8}, {"celsius": 600, "log10_per_second": {"r²SCAN+rVV10": -7.8, "HSE06-D3(BJ)": -9.7, "rev-vdW-DF2": -6.4, "RPBE": -6.8, "ωB97M-V": -9.9}, "spread_in_decades": 3.5}]}]}, "notes": ["Where two minima follow each other on the path, the saddle between them wasn't located. They can differ in conformation or in bonding.", "No saddle was located between the path's start and intermediate 1. But a chain of 27 DFT points joins them, in steps of at most 0.45 Å for an atom and 0.15 Å for a bond, and in r²SCAN+rVV10 its top lies at +0.03 eV, against +0.66 eV for the saddle.", "No saddle was located between intermediate 2 and the path's end. But a chain of 6 DFT points joins them, in steps of at most 0.45 Å for an atom and 0.15 Å for a bond, and in r²SCAN+rVV10 its top lies at -2.89 eV, against +0.66 eV for the saddle."], "states": {"about": "All of these are r²SCAN+rVV10's, unless a key names another method. An atom's number is its place in the cell, and a bonded neighbour is any atom within about 1.3 times the sum of the covalent radii, which at a saddle can be a mere contact. Energies count from the surface before the step, with any arriving gas far away. An imaginary wavenumber is from DFT's curvature along a direction that the optimiser's model gave, so its size is a lower limit. Stiff vibrations are the harmonic ones above 1300 cm⁻¹, of the atoms around the reacting bonds alone. A slab's gap and edges are those of the whole thin slab at its k-points, surface states and underside included, so they aren't the material's own. Where a molecule has no bound empty level, its LUMO is a state of its box. The dipole is the whole cell's, and is positive where its positive end is on top.", "in_order": [{"state": "the surface before the step", "is": "a minimum", "bonded_neighbours_Å": {"Zr85": "O77 1.97, O93 1.99, O74 2.07, O92 2.10, O69 2.29", "O92": "Zr84 1.99, Zr85 2.10"}, "bader_charges_e": {"Zr85": 2.61, "O92": -1.3}, "gap_eV": {"r²SCAN+rVV10": 3.98, "HSE06-D3(BJ)": 5.06}, "band_edges_from_the_vacuum_eV": {"r²SCAN+rVV10": {"highest_filled": -7.34, "lowest_empty": -3.36}, "HSE06-D3(BJ)": {"highest_filled": -8.04, "lowest_empty": -2.98}}, "dipole_e_Å": 0.0}, {"state": "the arriving gas", "is": "a molecule of CIF₃", "lengths_Å": {"I101–C97": 2.16}, "bonded_neighbours_Å": {"C97": "F100 1.33, F99 1.33, F98 1.33, I101 2.16", "I101": "C97 2.16"}, "bader_charges_e": {"C97": 1.86, "I101": 0.13}, "homo_lumo_gap_eV": {"r²SCAN+rVV10": 4.68, "HSE06-D3(BJ)": 5.56}}, {"state": "the adsorbed complex", "is": "a minimum off the path, the lowest that was found with the gas whole and the slab unchanged, which may lie at another site", "energy_eV": -0.74, "lengths_Å": {"I101–C97": 2.2, "I101–Zr86": 3.16, "I101–Zr81": 3.59}, "bonded_neighbours_Å": {"Zr81": "O89 2.01, O79 2.02, O93 2.08, O73 2.12, O65 2.21, O69 2.59, I101 3.59", "Zr86": "O78 1.98, O94 2.02, O73 2.06, O91 2.12, O70 2.31, I101 3.16", "C97": "F100 1.32, F99 1.33, F98 1.33, I101 2.20", "I101": "C97 2.20, Zr86 3.16, Zr81 3.59"}, "bader_charges_e": {"Zr81": 2.63, "Zr86": 2.6, "C97": 1.89, "I101": 0.14, "sum over the atoms from the gas": 0.04}, "gap_eV": {"r²SCAN+rVV10": 3.81, "HSE06-D3(BJ)": 4.92}, "dipole_e_Å": 0.27, "other_bonds_since_the_reactants": "Zr81–I101 and Zr86–I101 formed"}, {"state": "the path's start", "is": "a minimum", "energy_eV": -0.48, "lengths_Å": {"I101–C97": 2.14, "Zr85–I101": 5.43, "O92–C97": 3.43}, "other_bonds_since_the_reactants": "Zr85–F98 formed"}, {"state": "intermediate 1", "is": "a minimum", "energy_eV": -0.73, "lengths_Å": {"I101–C97": 2.18, "Zr85–I101": 3.28, "O92–C97": 3.67}, "other_bonds_since_the_reactants": "Zr82–I101, Zr85–F98 and Zr87–O92 formed, and Zr85–O92 parted"}, {"state": "the saddle", "is": "a saddle", "energy_eV": 0.66, "lengths_Å": {"I101–C97": 2.62, "Zr85–I101": 3.11, "O92–C97": 2.04}, "imaginary_wavenumber_per_cm": 682, "stiff_vibrations_per_cm": [1422], "bonded_neighbours_Å": {"Zr85": "O93 1.91, O77 1.97, O74 2.06, O69 2.11, F98 2.42, I101 3.11", "O92": "Zr84 2.03, Zr87 2.10", "C97": "F99 1.27, F100 1.32, F98 1.34, I101 2.62", "I101": "C97 2.62, Zr85 3.11"}, "bader_charges_e": {"Zr85": 2.54, "O92": -1.21, "C97": 2.26, "I101": -0.33, "sum over the atoms from the gas": -0.08}, "gap_eV": {"r²SCAN+rVV10": 2.85, "HSE06-D3(BJ)": 3.7}, "dipole_e_Å": 0.06, "other_bonds_since_the_reactants": "Zr84–F100, Zr85–F98 and Zr87–O92 formed, and Zr85–O92 parted"}, {"state": "intermediate 2", "is": "a minimum", "energy_eV": -2.96, "lengths_Å": {"I101–C97": 3.8, "Zr85–I101": 2.96, "O92–C97": 1.28}, "stiff_vibrations_per_cm": [1402], "bonded_neighbours_Å": {"Zr85": "O93 1.92, O77 2.00, O74 2.10, O69 2.18, F98 2.42, I101 2.96", "O92": "C97 1.28, Zr84 2.23, Zr87 2.29", "C97": "O92 1.28, F99 1.31, F100 1.38, F98 1.42", "I101": "Zr85 2.96, Zr82 3.08"}, "bader_charges_e": {"Zr85": 2.54, "O92": -1.33, "C97": 2.53, "I101": -0.57, "sum over the atoms from the gas": -0.05}, "gap_eV": {"r²SCAN+rVV10": 2.74, "HSE06-D3(BJ)": 3.55}, "dipole_e_Å": -0.28, "other_bonds_since_the_reactants": "Zr82–I101, Zr84–F100, Zr85–F98 and Zr87–O92 formed, and Zr85–O92 parted"}, {"state": "the path's end", "is": "a minimum", "energy_eV": -2.98, "lengths_Å": {"I101–C97": 3.86, "Zr85–I101": 2.95, "O92–C97": 1.3}, "stiff_vibrations_per_cm": [1341], "bonded_neighbours_Å": {"Zr85": "O93 1.92, O77 2.00, O74 2.10, O69 2.19, F98 2.48, I101 2.95", "O92": "C97 1.30, Zr84 2.19, Zr87 2.33", "C97": "O92 1.30, F99 1.32, F100 1.34, F98 1.43", "I101": "Zr85 2.95, Zr82 3.04"}, "bader_charges_e": {"Zr85": 2.54, "O92": -1.34, "C97": 2.54, "I101": -0.56, "sum over the atoms from the gas": -0.04}, "gap_eV": {"r²SCAN+rVV10": 2.81, "HSE06-D3(BJ)": 3.62}, "dipole_e_Å": -0.29, "other_bonds_since_the_reactants": "Zr82–I101, Zr85–F98 and Zr87–O92 formed, and Zr85–O92 parted"}]}, "structures": {"about": "Positions in Å of the reacting groups and the atoms that hold them, with the vacuum along +z. The minima and saddles are r²SCAN+rVV10's. The slab is periodic in its plane, so two bonded atoms may be printed a cell apart.", "the path's start": "O69 2.93 1.24 13.38; O74 3.20 -1.30 14.01; O77 5.32 1.52 14.31; Zr82 1.63 -2.42 14.91; Zr84 6.78 -2.42 14.88; Zr85 4.05 0.24 15.11; Zr87 -1.09 0.24 15.08; O92 5.64 -1.03 15.72; O93 2.83 1.56 15.98; C97 3.40 -1.59 18.26; F98 3.05 -1.14 16.99; F99 3.84 -0.53 18.91; F100 4.37 -2.47 18.12; I101 1.66 -2.43 19.19", "the saddle": "O69 2.76 1.34 13.42; O74 3.23 -1.19 14.11; O77 5.15 1.57 14.42; Zr82 1.68 -2.39 14.90; Zr84 7.22 -2.69 14.77; Zr85 3.64 0.53 15.16; Zr87 -1.27 0.12 15.17; O92 7.63 -1.19 16.08; O93 2.58 1.83 16.07; C97 5.92 -1.05 17.18; F98 5.67 -0.06 16.33; F99 6.54 -0.77 18.26; F100 5.73 -2.31 16.86; I101 3.42 -0.85 17.94", "the path's end": "O69 2.81 1.31 13.44; O74 3.19 -1.20 14.06; O77 5.23 1.50 14.40; Zr82 1.66 -2.37 14.98; Zr84 7.16 -2.75 14.73; Zr85 3.75 0.46 15.23; Zr87 -1.21 0.22 15.07; O92 7.36 -1.04 16.07; O93 2.71 1.85 16.04; C97 6.69 -0.74 17.14; F98 5.64 0.18 16.81; F99 7.37 -0.13 18.09; F100 6.07 -1.80 17.67; I101 2.87 -1.20 17.51"}, "run_times": ["search for the step's paths with the learned potential PET-MAD and D3(BJ) (101 atoms): 1,497 s on 16 vCPUs (Intel Xeon).", "starts for a second search with the learned potential PET-MAD and D3(BJ) (101 atoms): 516 s on 8 vCPUs (AMD EPYC).", "searches for saddles and their ends with a learned potential, and not DFT (101 atoms): 35 s on one shared H100.", "single points on a second search's paths with the learned potential PET-MAD and D3(BJ) (101 atoms): 139 s on 4 vCPUs (AMD EPYC).", "r²SCAN+rVV10 relaxation, with the learned potential PET-MAD choosing the steps, 8 runs (96 to 101 atoms): 60 to 209 s each on 16 vCPUs (AMD EPYC, AMD EPYC 9755, Intel Xeon, Intel Xeon 6975P-C).", "r²SCAN+rVV10 single point, with a search for lower electronic states, 16 runs (96 to 101 atoms): 84 to 244 s each on 16 vCPUs (AMD EPYC, AMD EPYC 9755, Intel Xeon, Intel Xeon 6975P-C).", "r²SCAN+rVV10 relaxation of a molecule in the DFT code, with the learned potential PET-MAD choosing the steps (5 atoms): 33 s on 8 vCPUs (Intel Xeon).", "r²SCAN+rVV10 single point of a molecule in the DFT code, with a search for lower electronic states (5 atoms): 36 s on 8 vCPUs (Intel Xeon).", "r²SCAN+rVV10 search for saddles and their ends in the DFT code, with the learned potential PET-MAD choosing the steps (101 atoms): 1,810 s on 16 vCPUs (Intel Xeon).", "rev-vdW-DF2 single point, with a search for lower electronic states, 2 runs (96 to 101 atoms): 71 to 100 s each on 16 vCPUs (AMD EPYC 9755, Intel Xeon).", "RPBE single point, with a search for lower electronic states, 2 runs (96 to 101 atoms): 35 to 54 s each on 16 vCPUs (AMD EPYC 9755, Intel Xeon).", "HSE06-D3(BJ) single point, with a search for lower electronic states, 2 runs (96 to 101 atoms): 14 to 35 s each on one H100.", "ωB97M-V single point, with a search for lower electronic states, 2 runs (96 to 101 atoms): 32 to 33 s each on one H100.", "rev-vdW-DF2 single point of a molecule in the DFT code, with a search for lower electronic states (5 atoms): 27 s on 8 vCPUs (AMD EPYC).", "RPBE single point of a molecule in the DFT code, with a search for lower electronic states (5 atoms): 19 s on 8 vCPUs (AMD EPYC).", "HSE06-D3(BJ) single point of a molecule in the DFT code, with a search for lower electronic states (5 atoms): 36 s on 8 vCPUs (AMD EPYC).", "ωB97M-V single point of a molecule in the DFT code, with a search for lower electronic states (5 atoms): 77 s on 8 vCPUs (AMD EPYC).", "rev-vdW-DF2 single points on 3 structures in the DFT code, with a search for lower electronic states (101 atoms): 373 s on 16 vCPUs (Intel Xeon).", "RPBE single points on 3 structures in the DFT code, with a search for lower electronic states (101 atoms): 251 s on 16 vCPUs (Intel Xeon).", "HSE06-D3(BJ) single points on 3 structures in the DFT code, with a search for lower electronic states (101 atoms): 958 s on 16 vCPUs (AMD EPYC).", "ωB97M-V single points on 3 structures in the DFT code, with a search for lower electronic states (101 atoms): 6,963 s on 16 vCPUs (Intel Xeon).", "r²SCAN+rVV10 force constants by finite differences in the DFT code, 9 runs (96 to 101 atoms): 510 to 1,382 s each on 16 vCPUs (AMD EPYC 9755, Intel Xeon, Intel Xeon 6975P-C).", "r²SCAN+rVV10 force constants by finite differences in the DFT code (5 atoms): 164 s on 8 vCPUs (AMD EPYC).", "r²SCAN+rVV10 search for a saddle and its ends in the DFT code, with the learned potential PET-MAD choosing the steps (101 atoms): 415 s on 16 vCPUs (Intel Xeon 6975P-C).", "r²SCAN+rVV10 chain of points between two minima in the DFT code, with the learned potential PET-MAD choosing the steps, 2 runs (101 atoms): 150 to 686 s each on 16 vCPUs (Intel Xeon 6975P-C).", "rev-vdW-DF2 single points on 4 structures in the DFT code, with a search for lower electronic states (101 atoms): 424 s on 16 vCPUs (AMD EPYC 9755).", "RPBE single points on 4 structures in the DFT code, with a search for lower electronic states (101 atoms): 230 s on 16 vCPUs (AMD EPYC 9755).", "HSE06-D3(BJ) single points on 4 structures in the DFT code, with a search for lower electronic states (101 atoms): 65 s on one H100.", "ωB97M-V single points on 4 structures in the DFT code, with a search for lower electronic states (101 atoms): 144 s on one H100."]}